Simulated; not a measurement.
{"formula": "CaY2Cu2Al7", "space_group": "R-3m", "property": "optical response and colour of a metal", "method": {"name": "r²SCAN", "program": "dft", "known_error": "In our tests on 21 metals, its reflectance near 633 nm missed the measured one by 4 percentage points in the median, but by 19 to 28 in copper, TiN and AuAl₂, and in an earlier test by 38 in VN."}, "notes": ["The spectrum is that of independent particles, without local fields or spin–orbit coupling. The free electrons' damping isn't calculated, but taken as 0.1 eV. The transitions between bands are smeared by 0.1 eV, and their lifetimes, which would smooth peaks and dips, are left out.", "A reflectance is a flat surface's at normal incidence, and the colour is that of its mirror reflection in daylight. They and ε are means over polarisations. The film is free-standing and has that mean ε, and the sunlight is AM1.5G. The sphere is far smaller than the wavelength, and a value for a range is a mean over photon energy.", "The lowest plasmon is taken as the first energy at which ε₁ rises through zero with an ε₂ under 2, or under 5 if that zero is sharp. The strongest peak of energy loss can lie far higher. Over 8 eV ε₁ often grazes zero, so the plasmon can be many eV wide, and another zero could have counted. Its energy hasn't been tested against measurement."], "structure": {"cell": {"a": 5.516, "c": 25.357}, "sites": [["Ca", "3a", 0, 0, 0], ["Y", "6c", 0, 0, 0.1424], ["Cu", "6c", 0, 0, 0.3352], ["Al", "3b", 0, 0, 0.5], ["Al", "18h", 0.1637, 0.8363, 0.2549]], "relaxed_in": "r²SCAN", "starting_structure": "a calculated one from the Open Quantum Materials Database"}, "values": {"unscreened_plasma_energy_of_free_electrons_eV": 4.11, "least_unscreened_plasma_energy_over_polarisations_eV": 3.46, "polarisation_of_plasmon_and_onset": "across c", "lowest_plasmon_eV": 14.39, "interband_onset_eV": null, "reflectance_percent": {"450 nm": 58, "550 nm": 60, "633 nm": 59, "650 nm": 60}, "permittivity_at_633_nm": {"ε1": -0.8, "ε2": 27}, "interband_ε2": {"0.5 eV": 42, "0.75 eV": 32, "1 eV": 29, "1.25 eV": 27, "1.5 eV": 32, "2 eV": 27, "3 eV": 15, "5 eV": 6.2}, "plasmonic_quality_−ε1/ε2_at_633_nm": 0.03, "colour_CIELAB": {"L*": 82, "a*": -1, "b*": 1, "C*": 1}, "sunlight_absorbed_by_an_opaque_piece_percent": 40, "daylight_through_a_10_nm_film_percent": 17, "width_of_hyperbolic_range_eV": 0.0, "absorption_of_a_small_sphere_in_water_um2_per_um3": {"400 to 700 nm": 13, "700 to 1350 nm": 4.4}, "mean_interband_ε2_from_800_to_2500_nm": 31}, "ground_state": {"method": "r²SCAN", "program": "dft", "energy_above_hull_meV_per_atom": 0, "magnetic_order": "none"}, "notes_on_the_results": {"notes": ["The free electrons' plasma energy is 4.11 eV (4.4 across c and 3.5 along c). The plasmon is given for light polarised across c, where the crystal conducts best. That polarisation's ε₁ first rises through zero at 0.95 eV, but with an ε₂ of 28 that is too damped to count as a plasmon. The lowest zero that is sharp, or has little loss, is the plasmon at 14.39 eV.", "For light polarised across c, the ε₂ of the transitions between bands is already over 1 at 0.3 eV, the lowest energy that is looked at, so no onset is given. A clear window, in which it stays under 1 just above the plasmon, is looked for only where the plasmon lies under 5 eV.", "The absorption of a small sphere of it in water has no strong, clear peak between 0.5 and 5 eV, but rises to 80 μm² per μm³ by 5 eV. The sphere's plasmon needs ε₁ near −3.5 and a small ε₂.", "From 2.08 eV to 2.17 eV, ε₁ is negative for one polarisation and positive for another, and that is the widest of several such stretches. But to count as hyperbolic it has to be larger in size than ε₂ in both, and no such range is 0.05 eV wide. Within that stretch it comes nearest at 2.12 eV, where ε is −2.2 + 26i across c and 0.35 + 27i along c."]}, "run_times": {"this_property": ["r²SCAN single point with independent-particle optics (12 atoms, 256 k-points, 128 bands, k·p interpolation between the k-points): 68 s on 4 vCPUs (AMD EPYC)."]}}